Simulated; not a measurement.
{"formula": "U4FeGa12", "space_group": "Im-3m", "property": "Bader charges", "method": {"name": "r²SCAN, with Bader's analysis of the density", "program": "our DFT code", "known_error": "In our tests on over 100 crystals, our DFT code's and VASP's mean charges of an element differed by 0.01 e in the median, and by about 0.3 e at most, in perchlorates, where our DFT code's match a calculation with all the electrons."}, "notes": ["A Bader charge is not an oxidation state: in a salt it's usually smaller, and in an alloy it also counts how the atoms share the space.", "Our own script averages the atoms' charges, and gives any maximum of the density on a bond between two like atoms of a non-metal or metalloid to those atoms.", "Electrons between the atoms, as in an electride, count as an atom's unless the density has a maximum there.", "The values leave out spin–orbit coupling.", "The remaining notes are on the crystal's structure and ground state.", "A partly filled 5f shell has several states in r²SCAN, and a calculation can end in one that is up to 0.1 eV per atom above the lowest, with another gap and another ranking of the magnetic orders. In our tests, r²SCAN's volumes for metals with moments on uranium ran from 4% too small to 7% too large.", "DFT can miss strong correlation in the 5f bands of uranium, so the real states at the Fermi level may be quite different.", "r²SCAN can give a metal moments that are too large, or that the real one lacks, and can choose the wrong order."], "caution": "The crystal's structure or ground state is in some doubt; see the notes after the results.", "values": {"mean_charges_e": {"U": 1.24, "Fe": -0.06, "Ga": -0.41}, "mean_basin_volumes_Å3": {"U": 21.4, "Fe": 14.0, "Ga": 18.0}}, "structure": {"cell": {"a": 8.577}, "sites": [["U", "8c", 0.25, 0.25, 0.25], ["Fe", "2a", 0, 0, 0], ["Ga", "12d", 0.25, 0, 0.5], ["Ga", "12e", 0.2854, 0, 0]], "relaxed_in": "r²SCAN", "starting_structure": "a calculated one from the Materials Project"}, "ground_state": {"method": "r²SCAN", "program": "our DFT code", "energy_above_hull_meV_per_atom": 0, "magnetic_order": "antiferromagnetic"}, "notes_on_the_results": {"notes": ["The remaining notes are on the crystal's structure and ground state.", "The ground state's moments on uranium are the spins alone, without the orbital moments that spin–orbit coupling brings. The real moments on uranium, and their order, may be quite different, and in many such metals they vanish."]}, "run_times": {"this_property": ["Our DFT code, r²SCAN single point with Bader charges (34 atoms, 128 k-points, spin-polarised): 1.9 min on 16 vCPUs (AMD EPYC)."]}}